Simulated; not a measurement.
{"formula": "Sr2LaInSe4", "space_group": "P2/m", "property": "refractive index and optical absorption", "method": {"name": "r²SCAN+rVV10 by independent particles, moved to HSE06's gap, without excitons, local fields, phonons or spin–orbit coupling", "program": "dft", "known_error": "In our tests on 54 crystals with direct gaps over 1.2 eV, it missed the refractive index measured below the gap by 3% on average, while Abbe numbers were about a quarter too high, and absorption near the edge was often only half the measured."}, "notes": ["r²SCAN+rVV10 misplaces the f levels of La, so the transitions from or to them are unreliable.", "Coordinates of k are in the reciprocal axes of the conventional cell."], "caution": "Some of these results are doubtful; see the notes after them.", "values": {"refractive_index_at_long_wavelengths": 2.58, "electronic_permittivity": 6.66, "refractive_index_at_589_nm": 3.0, "refractive_index_at_589_nm_by_polarisation": {"nearly perpendicular to the bc plane": 2.79, "along b": 2.89, "at 5° from c": 3.3}, "birefringence_at_long_wavelengths": 0.137, "birefringence_at_589_nm": 0.502, "abbe_number": null, "onset_of_direct_absorption_at_1_per_μm_eV": 2.0, "onset_above_band_gap_eV": 1.55, "onset_of_direct_absorption_at_10_per_μm_eV": 2.95, "direct_absorption_at_589_nm_per_μm": 2.6, "efficiency_of_an_ideal_solar_cell_0.5_μm_thick_by_direct_absorption_percent": 3.3}, "structure": {"cell": {"a": 7.468, "b": 4.416, "c": 7.806, "beta": 108.85}, "sites": [["Sr", "1a", 0, 0, 0], ["Sr", "1f", 0, 0.5, 0.5], ["La", "1e", 0.5, 0.5, 0], ["In", "1g", 0.5, 0, 0.5], ["Se", "2m", 0.2561, 0, 0.7621], ["Se", "2n", 0.2491, 0.5, 0.232]], "relaxed_in": "r²SCAN+rVV10", "starting_structure": "a calculated one from the Alexandria database"}, "ground_state": {"method": "r²SCAN+rVV10", "program": "dft", "energy_above_hull_meV_per_atom": 109, "magnetic_order": "none"}, "notes_on_the_results": {"notes": ["Every transition is moved up by 0.33 eV, which makes the least direct gap 1.15 eV, as in HSE06. The band gap in HSE06 is 0.46 eV, and without phonons nothing is absorbed between the two.", "The transition across r²SCAN+rVV10's least direct gap, at a point near k = (0.2, 0, −0.45), is weak: its Kane energy 2|p|²/m is 0.01 eV, as a mean over polarisations. The first transition at that point whose mean Kane energy is 1 eV or more lies 2.50 eV higher.", "Direct absorption that is under 1 per μm, but can still matter in a thick piece, begins at the least direct gap of 1.15 eV.", "Some polarisation reaches 1 per μm at 1.99 eV, and at 2.15 eV all of them do, a spread of 0.16 eV. The first polarisation lies along b and the last nearly perpendicular to the bc plane, 90° apart.", "Up to 8 eV, the mean ε₂, smoothed by 0.1 eV, has peaks of 1.9 at 2.4 eV, 9.4 at 5.2 eV and 9.2 at 6.3 eV.", "Light of 589 nm lies above the direct gap, so the index there is the real part of a complex one, which we haven't tested and which can change fast with the wavelength. The mean index rises by 0.0089 from 656 to 486 nm, for an Abbe number of 226.0, which doesn't count, since the crystal absorbs at or near those wavelengths.", "Sunlight (AM1.5G) offers 66.8 mA/cm² above the band gap of 0.46 eV, of which a film 500 nm thick on a mirror, with no reflection at its front, absorbs 20.3 by direct transitions. With only the radiative loss of a perfect absorber with that gap, a film's efficiency would be 3.3%. With so indirect a gap a real film also absorbs with a phonon's help, as silicon does, and could be far more efficient.", "The onsets share the error of HSE06's gap. In our tests on 27 semiconductors to which it gave under 1 eV, HSE06 missed the measured gap by 0.2 eV on average.", "The remaining notes are on the crystal's structure and ground state.", "In r²SCAN+rVV10, a gap as narrow as this crystal's is often half the real one, or less."]}, "run_times": {"this_property": ["HSE06 single point with band energies (8 atoms, 54 k-points, bands at 5 k-points): 25 s on 16 vCPUs (AMD EPYC).", "r²SCAN+rVV10 single point with independent-particle optics (8 atoms, 140 k-points, 70-point k-mesh for the optics, 120 bands, k·p interpolation between the k-points): 60 s on 4 vCPUs (AMD EPYC).", "r²SCAN+rVV10 single point with independent-particle optics (8 atoms, 140 k-points, 1 k-point for the optics, 36 empty bands): 36 s on 4 vCPUs (AMD EPYC).", "Together these used 13 vCPU-minutes."]}}